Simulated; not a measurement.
{"formula": "LiCeO2", "space_group": "P2_1/c", "property": "orbital make-up of the electronic states", "method": {"name": "r²SCAN+U (U = 1 eV on Ce), with Löwdin's projections of the states", "program": "dft", "known_error": "We haven't tested it with a U on an f shell, and without a U another choice of orbitals often changes a share by 10 to 60% of itself, and typically moves a centre by 0.1 eV, or by 0.3 for an early metal's d and 0.7 for a metal's p."}, "notes": ["The DFT code projects the states on free atoms' orbitals, made orthogonal by Löwdin's method, and our own script averages over energy, so counts and shares are approximate.", "A shell's centre is the mean energy of the middle 80% of its filled states, over all its element's atoms, and its marks are the means around their 10% and 90% points. Its count includes its share of the bonds, so a formally empty shell has one too.", "What a shell has below the lowest energy that is counted, as in the 2s bands of N, O and F, is left out, so its count can be short.", "Energies are from the valence-band top, and states are counted down to −12 eV. A shell may have gaps between its marks, so its centre is a mean and needn't be a level. Weight in a distant band can pull a mark far out, and the centre too.", "The U lowers the filled states of the shell that it acts on and raises the empty ones, so these figures depend on its size.", "The shares of the highest filled and the lowest empty state are means over any states that are degenerate with them. Those within 0.3 eV can differ, since a flatter band nearby can outweigh that state.", "The rest of the states lies in shells that aren't named, such as most elements' outer s, or in no orbital, as between the atoms. Most metals' empty p shells aren't projected on, so their neighbours' counts and shares take in part of that weight.", "The d shell of Ce is wide enough to take in part of the neighbours' states, so its weight in the filled states can be too high.", "These states are calculated without spin–orbit coupling, which would split Ce 4f.", "The remaining notes are on the crystal's structure and ground state.", "In our tests on UO₂, CeO₂ and CeF₃, the gap in r²SCAN+U was about 1 to 3 eV too narrow (against the measured gaps in Chen and Kaltsoyannis, J. Phys. Chem. C 126, 11426, 2022; Lukens et al., Chemical Science, 2023; and Itoh et al., Journal of Luminescence, 2009).", "r²SCAN+U can choose the wrong magnetic order, or give one to a crystal that really has none."], "caution": "The crystal's structure or ground state is in some doubt; see the notes after the results.", "values": {"filled_shells": {"Ce 5d": {"electrons_per_atom": 1.3, "centre_eV": -4.77, "lower_mark_eV": -5.5, "upper_mark_eV": -3.7}, "Ce 4f": {"electrons_per_atom": 1.2, "centre_eV": -0.52, "lower_mark_eV": -3.8, "upper_mark_eV": 0.0}, "O 2p": {"electrons_per_atom": 4.9, "centre_eV": -4.19, "lower_mark_eV": -5.3, "upper_mark_eV": -3.2}}, "shares_within_0.3_eV_of_the_valence_band_top_percent": {"Ce 4f": 96, "O 2p": 2, "Ce 5d": 1, "the rest": 1}, "shares_within_0.3_eV_of_the_conduction_band_bottom_percent": {"Ce 4f": 50, "Ce 5d": 41, "O 2p": 6, "the rest": 4}, "shares_of_the_highest_filled_state_percent": {"Ce 4f": 97, "O 2p": 2}, "shares_of_the_lowest_empty_state_percent": {"Ce 5d": 73, "Ce 4f": 16, "O 2p": 8, "the rest": 3}, "other_spins_edge_below_the_valence_band_top_eV": 2.73, "other_spins_edge_above_the_conduction_band_bottom_eV": 0.3, "top_and_bottom_have_opposite_spins": false}, "structure": {"cell": {"a": 5.815, "b": 6.126, "c": 5.837, "beta": 102.11}, "sites": [["Li", "4e", 0.1671, 0.1404, 0.1897], ["Ce", "4e", 0.2969, 0.5714, 0.1942], ["O", "4e", 0.0725, 0.6316, 0.7996], ["O", "4e", 0.4095, 0.2409, 0.9853]], "relaxed_in": "r²SCAN+U (U = 1 eV on Ce)", "starting_structure": "a calculated one from the Materials Project"}, "ground_state": {"method": "r²SCAN+U", "program": "dft", "energy_above_hull_meV_per_atom": 12, "magnetic_order": "ferromagnetic", "kind_of_order_is_decided_in_this_method": false}, "notes_on_the_results": {"notes": ["The remaining notes are on the crystal's structure and ground state.", "The magnetic order is undecided, since the lowest states are too close to rank with confidence.", "The gap depends on the order: in r²SCAN+U and on the same k-points, another state, with opposed spins and no net moment, has a gap that is 0.12 eV wider.", "The electrons with a U may settle in several states, and this is the lowest that a search found in this cell."]}, "run_times": {"this_property": ["r²SCAN+U single point with density of states (16 atoms, 100 k-points, 900-point k-mesh for the density of states, spin-polarised): 60 s on 16 vCPUs (AMD EPYC)."]}}